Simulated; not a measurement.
{"formula": "Ra2AmF8", "space_group": "C2/m", "property": "effective masses", "method": {"name": "r²SCAN without spin–orbit coupling or phonons, as the bare bands' conductivity masses, averaged over each edge's carriers at 300 K", "program": "The DFT code and BoltzTraP2 26.3.1"}, "notes": ["A carrier's mass is the harmonic mean over directions.", "The distance to the next band is the least at one k-point, among the states within 0.1 eV of the edge.", "A density-of-states mass is that of one band with both spins which would hold as many carriers.", "The moments are held in their order, which a real crystal may have lost at 300 K. Another order, even of nearly the same energy, can halve or double a heavy mass.", "Values are capped at 50 mₑ. A heavier mass is only rough, and the interpolation's noise can make it far too light.", "In reality an actinide's 5f bands are much changed by spin–orbit coupling and by correlation, which are left out, so the figures for any edge that is made of them are only a rough guide.", "Coordinates of k are in the reciprocal axes of the conventional cell.", "The remaining notes are on the crystal's structure and ground state.", "Nearly all the compounds of Am and Ra from which the hull is built are copies of like elements' compounds, so a missing competing phase is likelier than usual.", "A partly filled 5f shell has several states in r²SCAN, and a calculation can end in one that is up to 0.1 eV per atom above the lowest, with another gap and another ranking of the magnetic orders. In our tests against measurement, r²SCAN bound trivalent americium too weakly, by about 0.8 eV for each Am atom, and tetravalent by 0.4. So it can make americium divalent where it really isn't.", "r²SCAN puts the filled 5f levels of americium too high and the empty ones too low, so the real gap may be much wider than r²SCAN's, as it was by 1.5 to 2 eV in our tests of three dioxides.", "With spin–orbit coupling a gap in r²SCAN is usually too narrow, so it needn't be nearer the real one than the gap without.", "r²SCAN can choose the wrong magnetic order, or give one to a crystal that really has none."], "caution": "Some of these results are doubtful; see the notes after them.", "structure": {"cell": {"a": 15.812, "b": 4.321, "c": 5.686, "beta": 110.17}, "sites": [["Ra", "4i", 0.3293, 0, 0.324], ["Am", "2a", 0, 0, 0], ["F", "4i", 0.0951, 0, 0.3723], ["F", "4i", 0.1208, 0, 0.9114], ["F", "4i", 0.2797, 0, 0.756], ["F", "4i", 0.4928, 0, 0.2068]], "relaxed_in": "r²SCAN", "starting_structure": "a guess, made by putting other elements into another crystal's structure, with its cell estimated from like compounds, by learned potentials and a fit to DFT's volumes"}, "values": {"electron_mass_mₑ": "over 50", "electron_masses_by_direction_mₑ": {"along b": 33, "at 4° from c": "over 50", "at 4° from the normal to the bc plane": "over 50"}, "electron_density_of_states_mass_mₑ": 17, "effective_density_of_conduction_states_at_300_K_per_cm3": 1.8e+21, "conduction_bottom_at": "zone-boundary point k = (0.5, 0.5, −0.5)", "distance_to_the_next_conduction_band_of_its_spin_eV": 0.13, "distance_to_the_conduction_bottom_of_the_other_spin_eV": 1.91, "hole_mass_mₑ": 6.3, "hole_masses_by_direction_mₑ": {"along b": 2.1, "along c": "over 50", "normal to the bc plane": "over 50"}, "hole_density_of_states_mass_mₑ": 8.6, "effective_density_of_valence_states_at_300_K_per_cm3": 6.3e+20, "valence_top_at": "Γ", "distance_to_the_next_valence_band_of_its_spin_eV": 0.03, "distance_to_the_valence_top_of_the_other_spin_eV": 0.78}, "ground_state": {"method": "r²SCAN", "program": "dft", "energy_above_hull_meV_per_atom": 0, "magnetic_order": "ferromagnetic", "kind_of_order_is_decided_in_this_method": false}, "notes_on_the_results": {"notes": ["Electrons, whose edge lies at the zone-boundary point k = (0.5, 0.5, −0.5): 33.1 mₑ along b, 130 at 4° from c and 880 at 4° from the normal to the bc plane, with a harmonic mean of 77. Their density-of-states mass, that of one band with both spins which would hold as many carriers as all their valleys do, is 17.0 mₑ. At the edge's own wavevector, the next band of its spin lies 0.51 eV higher. Among the states within 0.1 eV of the edge, that vertical distance falls to about 0.13 eV. The other spin's edge lies about 1.91 eV higher.", "Holes, whose edge lies at Γ: 2.12 mₑ along b, 230 along c and over 6100 normal to the bc plane, with a harmonic mean of 6.31. Their density-of-states mass, that of one band with both spins which would hold as many carriers as all their valleys do, is 8.61 mₑ. At the edge's own wavevector, the next band of its spin lies 0.13 eV lower. Among the states within 0.1 eV of the edge, that vertical distance falls to about 0.03 eV. The other spin's edge lies about 0.78 eV lower.", "The gap of these bands, 1.27 eV, is well under HSE06's, 3.46, so their edges may be other states than the real ones, or have other shapes.", "The remaining notes are on the crystal's structure and ground state.", "The ground state's moments on americium are the spins alone, without the orbital moments that spin–orbit coupling brings. The real moments on americium, and their order, may be quite different, or they may vanish.", "The magnetic order is undecided, since the lowest states are too close to rank with confidence."], "on_the_method": {"known_error": "We have no test on magnets or on bands as narrow as its electrons' and holes', whose masses depend strongly on the functional, and whose real carriers often hop as small polarons."}}, "run_times": {"this_property": ["r²SCAN single point with band energies, 5 runs (11 atoms, 240 k-points, spin-polarised): from 30 s (bands at 2 k-points) to 1.9 min (bands at 320 k-points) on 16 vCPUs (Intel Xeon), summing to 6.1 min.", "BoltzTraP2, band interpolation and Boltzmann transport (11 atoms, 5 bands, 354 irreducible k-points): 5 s on 4 vCPUs (AMD EPYC).", "Together these used 98 vCPU-minutes."]}}